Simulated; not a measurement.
{"formula": "RbAgBaI4", "space_group": "P2_1/m", "property": "electric field gradients and quadrupole couplings", "method": {"name": "r²SCAN+rVV10", "program": "dft", "known_error": "In our tests on 74 crystals, 83 quadrupole couplings of various elements lay typically 10% from the measured ones, and within 25% four times in five, though small ones can be far off."}, "notes": ["The gradients are for atoms at rest. Vzz is the tensor's principal value of largest size. A coupling is the size of eQVzz/h, for the isotope's tabulated quadrupole moment Q (Stone, IAEA, INDC(NDS)-0833, 2021). A site's number counts its element's sites in the structure's order.", "Spin–orbit coupling is left out, which can move the gradients at and beside I. In our tests it moved some heavy elements' by next to nothing, and Bi's in Bi₂Se₃ by over half.", "The remaining notes are on the crystal's structure and ground state.", "r²SCAN+rVV10 puts Cu's and Ag's filled d levels too high, so such a compound's gap is typically 1 to 2 eV too narrow, and can close.", "With spin–orbit coupling a gap in r²SCAN+rVV10 is usually too narrow, so it needn't be nearer the real one than the gap without."], "caution": "Some of these results are doubtful; see the notes after them.", "structure": {"cell": {"a": 7.75, "b": 8.019, "c": 9.928, "beta": 108.87}, "sites": [["Rb", "2e", 0.2204, 0.25, 0.0522], ["Ag", "2e", 0.7613, 0.25, 0.6856], ["Ba", "2e", 0.2391, 0.25, 0.5607], ["I", "2e", 0.5646, 0.25, 0.3943], ["I", "2e", 0.5832, 0.25, 0.8866], ["I", "4f", 0.0221, 0.512, 0.7343]], "relaxed_in": "r²SCAN+rVV10", "starting_structure": "a calculated one from the Alexandria database"}, "values": {"sites": {"Rb": {"Vzz_1e21_V_per_m2": -1.68, "asymmetry": 0.33, "isotope": "87Rb", "quadrupole_coupling_size_MHz": 5.43, "highest_NQR_line_MHz": 2.77}, "Ag": {"Vzz_1e21_V_per_m2": -2.24, "asymmetry": 0.53}, "Ba": {"Vzz_1e21_V_per_m2": 6.4, "asymmetry": 0.83, "isotope": "137Ba", "quadrupole_coupling_size_MHz": 36.5, "highest_NQR_line_MHz": 20.3}, "I1": {"Vzz_1e21_V_per_m2": 17.9, "asymmetry": 0.17, "Vzz_axis": "towards a neighbouring Ag", "isotope": "127I", "quadrupole_coupling_size_MHz": 297, "highest_NQR_line_MHz": 88.6}, "I2": {"Vzz_1e21_V_per_m2": 23.2, "asymmetry": 0.27, "Vzz_axis": "towards a neighbouring Ag", "isotope": "127I", "quadrupole_coupling_size_MHz": 386, "highest_NQR_line_MHz": 114}, "I3": {"Vzz_1e21_V_per_m2": 6.72, "asymmetry": 0.36, "Vzz_axis": "at 15° to its shortest bond (to Ag)", "isotope": "127I", "quadrupole_coupling_size_MHz": 112, "highest_NQR_line_MHz": 32.7}}}, "ground_state": {"method": "r²SCAN+rVV10", "program": "dft", "energy_above_hull_meV_per_atom": 28, "magnetic_order": "none"}, "notes_on_the_results": {"notes": ["By Löwdin's projections, I1's p orbital along the axis of Vzz holds 1.78 electrons, and the two across it 1.85 each on average; I2's p orbital along the axis of Vzz holds 1.76 electrons, and the two across it 1.88 each on average; I3's p orbital along the axis of Vzz holds 1.82 electrons, and the two across it 1.83 each on average. These counts move charge from anions to cations, so they compare only between sites with like neighbours, and to about 0.03 electron. In our tests an imbalance of under 0.2 electron followed the gradient poorly.", "Where the asymmetry is near 1, Vzz's sign and axis say little."]}, "run_times": {"this_property": ["r²SCAN+rVV10 single point with electric field gradients (14 atoms, 72 k-points): 15 s on 16 vCPUs (Intel Xeon).", "r²SCAN+rVV10 single point (14 atoms, 72 k-points): 38 s on 16 vCPUs (Intel Xeon).", "Together these used 14 vCPU-minutes."]}}